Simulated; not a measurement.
{"formula": "Sr5Zr3F22", "space_group": "P2_12_12", "property": "relaxed structure and formation energy", "method": {"name": "r²SCAN", "program": "dft", "known_error": "On oxides and halides in our tests, it missed measured formation enthalpies by 0.07 eV per atom and volumes by 1% on average. Its competing phases and elements may have used any of our builds. Put on one zero, their energies agreed within 0.13 meV per atom in nine of ten, but about one magnetic run in fifty ended in another state."}, "notes": ["A learned potential took the relaxation's first steps, and DFT finished it. No distortion of lower symmetry was looked for, except any that an order of spins or orbitals brings, so the crystal may be unstable against one.", "The hull is built from a list of measured and predicted phases of these elements, in the same method. Most of those were relaxed by a learned potential and then loosely by DFT, which in a few left the potential's cell as it was.", "In our tests the cohesive energies of 22 transition metals missed by 0.4 eV per atom on average, and a compound carries its elements' errors in proportion.", "A label such as Sr1 counts that element's sites, in the structure's order.", "The formation energy is relative to fcc Sr (ferromagnetic in r²SCAN, unlike the real metal; the moments lower that metal by about 8 meV per Sr atom), ω-Zr (lower in r²SCAN than its usual form) and F₂ molecules.", "Our list of phases has no other structure of this formula, so none was compared.", "The gap of a halide in r²SCAN is typically 25 to 35% too narrow, by our tests."], "values": {"formation_energy_eV_per_atom": -4.192, "energy_above_hull_meV_per_atom": 0, "cohesive_energy_eV_per_atom": 5.7, "band_gap_eV": 6.26, "gap_is_direct": true, "least_direct_gap_eV": 6.26, "density_g_per_cm3": 4.63, "volume_Å3_per_atom": 13.5, "magnetic_order": "none", "dimensions_of_bonding": 3, "is_polar": false, "nearest_neighbours_Å": {"Zr–F": 2.07, "Sr–F": 2.35}, "neighbours": {"Sr1 and Sr2": "8 F at 2.35 to 2.56 Å [more F from 3.26 Å]", "Sr3": "8 F at 2.38 to 2.71 Å [4 more F at 3.15 to 3.22 Å]", "Sr4": "9 F at 2.35 to 2.92 Å [2 more F at 3.34 to 3.40 Å]", "Zr1 and Zr2": "8 F at 2.07 to 2.30 Å [ZrF₈ square antiprism]", "F1, F2, F3, F7, F8, F9 and F11": "1 Zr at 2.07 to 2.11 Å and 2 Sr at 2.43 to 2.72 Å", "F4": "1 Zr at 2.08 Å and 2 Sr at 2.44 and 2.83 Å", "F5 and F6": "2 Zr at 2.18 to 2.30 Å (145 to 163° apart) and 1 Sr at 2.71 to 2.92 Å", "F10": "3 Sr (2 at 2.35 and 1 at 2.38 Å)"}, "shortest_distances_of_other_pairs_Å": {"Sr–Zr": 3.75, "Sr–Sr": 3.84}, "lowest_mixture_of_other_formulas": [{"formula": "SrZrF6", "space_group": "Cmme", "share_of_atoms": 0.533, "formation_energy_eV_per_atom": -4.164, "structure_is_from": "the Materials Project"}, {"formula": "Sr3ZrF10", "space_group": "Cmcm", "share_of_atoms": 0.467, "formation_energy_eV_per_atom": -4.204, "structure_is_by_analogy": true}], "energy_above_that_mixture_meV_per_atom": -9}, "measured": ["Measured at an unlisted temperature: a = 7.655 Å, b = 10.313 Å and c = 10.255 Å (European Journal of Solid State Inorganic Chemistry 33, 1211, 1996; COD 1000135). The relaxed volume is 0.1% larger. In the measured cell, the relaxed fractional coordinates put every atom within 0.03 Å of its measured place.", "Measured: volume 13.49 Å³/atom (diffraction)."], "structure": {"cell": {"a": 7.643, "b": 10.334, "c": 10.256}, "sites": [["Sr", "2a", 0, 0, 0.0216], ["Sr", "2a", 0, 0, 0.461], ["Sr", "2b", 0, 0.5, 0.9371], ["Sr", "4c", 0.2358, 0.7058, 0.2529], ["Zr", "2b", 0, 0.5, 0.5386], ["Zr", "4c", 0.2463, 0.788, 0.7751], ["F", "4c", 0.0112, 0.7987, 0.8759], ["F", "4c", 0.0281, 0.3425, 0.1237], ["F", "4c", 0.0639, 0.158, 0.2923], ["F", "4c", 0.0672, 0.8471, 0.635], ["F", "4c", 0.088, 0.3895, 0.3702], ["F", "4c", 0.0906, 0.6104, 0.7073], ["F", "4c", 0.2121, 0.3916, 0.6005], ["F", "4c", 0.2139, 0.6069, 0.4735], ["F", "4c", 0.2163, 0.9832, 0.8313], ["F", "4c", 0.2369, 0.8873, 0.1143], ["F", "4c", 0.2409, 0.1541, 0.0737]], "relaxed_in": "r²SCAN", "before_relaxation": {"source": "a measured one from the Crystallography Open Database", "space_group": "P2_12_12", "cell": {"a": 7.655, "b": 10.313, "c": 10.255}, "sites": [["Sr", "2a", 0, 0, 0.0237], ["Sr", "2a", 0, 0, 0.4612], ["Sr", "2b", 0, 0.5, 0.9393], ["Sr", "4c", 0.2377, 0.7059, 0.2528], ["Zr", "2b", 0, 0.5, 0.5383], ["Zr", "4c", 0.2469, 0.7883, 0.7746], ["F", "4c", 0.0131, 0.7983, 0.8754], ["F", "4c", 0.0278, 0.3418, 0.125], ["F", "4c", 0.0656, 0.158, 0.2932], ["F", "4c", 0.0688, 0.8488, 0.6355], ["F", "4c", 0.089, 0.3902, 0.3703], ["F", "4c", 0.0902, 0.6109, 0.7064], ["F", "4c", 0.211, 0.3924, 0.6006], ["F", "4c", 0.212, 0.6065, 0.4727], ["F", "4c", 0.2174, 0.9826, 0.8328], ["F", "4c", 0.2383, 0.8875, 0.1143], ["F", "4c", 0.2404, 0.1543, 0.0748]]}}, "notes_on_the_results": {"notes": ["Through its 8 to 9 F, each Sr shares a face with 0 to 1 Zr, edges with 2 to 4 Sr and 2 to 3 Zr, and corners with 0 to 4 Sr and 2 to 4 Zr. Through its 8 F, Zr1 shares edges with 5 Sr, and corners with 2 Sr and 4 Zr. Through its 8 F, Zr2 shares a face with 1 Sr, edges with 3 Sr, and corners with 5 Sr and 2 Zr.", "The relaxed crystal is itself among the listed phases, one from the Materials Project, and the Materials Project or the COD lists a sample in its space group.", "No moments survive from a start with parallel spins.", "The band gap is direct, at the zone-boundary point k = (0, 0, 0.5). Here k is in the reciprocal axes of the conventional cell."]}, "run_times": {"relaxation_and_ground_state": ["The learned potential PET-MAD, first guess at the structure, which DFT may not use (60 atoms): 16 s on 4 vCPUs (AMD EPYC).", "r²SCAN single point, 2 runs (60 atoms): 34 s (3×3×3 k-mesh, spin-polarised) and 46 s (54 k-points) on 16 vCPUs (AMD EPYC).", "r²SCAN relaxation (60 atoms, 3×3×3 k-mesh, 5 steps): 45 s on 16 vCPUs (AMD EPYC).", "r²SCAN single point with band energies, 2 runs (60 atoms, 3×3×3 k-mesh): 40 s (bands at 13 k-points) and 75 s (bands at 48 k-points) on 16 vCPUs (AMD EPYC).", "Together these used 65 vCPU-minutes."]}}